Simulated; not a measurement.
{"material": "amorphous B₃₉N₂₂H₂₁Si₁₈ at 2.018 g/cm³", "family": "covalent amorphous films", "design": {"base": "B", "second": "Si", "second_percent": 18, "third": "N", "third_percent": 22, "fourth": "H", "fourth_percent": 21, "packing": 79}, "nominal_atomic_percent": {"B": 39.0, "H": 21.0, "N": 22.0, "Si": 18.0}, "method": "One cell of this glass, which learned potentials quenched from the melt and DFT then relaxed. One cell's values scatter about the glass's. Springs hindered gas molecules from forming while it was hot, and where there is Si they also hinder any O from bonding to C or H. The density is an input. So fast a quench leaves far more dangling bonds than a real film has, and the composition may really crystallise or unmix. VASP then calculated the cells in r²SCAN+rVV10 at one k-point, without spin. A cell counts as relaxed if no force is over 0.15 eV/Å. A learned potential proposes how the ions follow a strain or a field, and directions in which it slides are pinned. That can leave one cell's modulus a fifth too high. The moduli are Voigt's averages, an upper bound. Neighbours are counted within 0.4 Å of the sum of their covalent radii but not across four-membered rings, and their means are over the atoms other than hydrogen. The mean bond length averages each kind of bond's median, and leaves out bonds to hydrogen. The formation energy is from the elements' crystals and molecules, whose runs had their own cutoff and k-meshes, with no correction. The electrons' responses are plain r²SCAN's. The spectrum is of independent electrons on a finer mesh, with the empty bands raised by HSE06's shift. The index is at 633 nm, from ε∞ in a finite field, with that spectrum's dispersion. A defect's absorption can pull a cell's index below √ε∞.", "check_against_measurements": {"summary": "Against measurements on deposited films, at their measured densities, this method's mean error, and its root-mean-square error in a change, were: Young's modulus 15% high and 31% (9 cases, and 4 with no value); index 31% high and 76% (10 cases, and 7 with no value); dielectric constant κ 4% low and 23% (13 cases, and 1 with no value). Over amorphous materials of all sorts, they were 1% high and 2% for 50 bond lengths, and 1% high and 13% for 53 coordination numbers. The index did no better than predicting no change. No formation energy or thermal conductivity was compared.", "properties": {"Young's modulus": {"bar": "missed, with an error in a change of 31%, against a bar of 22% and 143% for predicting no change", "least_change_taken_as_resolved": "37%"}, "dielectric constant κ": {"bar": "missed, with an error in a change of 23%, against a bar of 15% and 40% for predicting no change", "least_change_taken_as_resolved": "27%"}, "mean bond length": {"bar": "missed, with an error in a change of 2.7% among films, against a bar of 2% and 22% for predicting no change", "least_change_taken_as_resolved": "4%"}, "mean coordination number": {"bar": "missed, with an error in a change of 13% (15% among films), against a bar of 10% and 69% for predicting no change", "least_change_taken_as_resolved": "17%"}}, "failed": {"refractive index": "an error in a change of 76%, against a bar of 3.5% and 18% for predicting no change"}}, "caution": "Some of these results are doubtful; see the notes after them.", "atoms_in_the_cell": {"B": 45, "H": 25, "N": 26, "Si": 21}, "density_g_per_cm3": 2.018, "youngs_modulus_gpa": 128.573, "mean_coordination": 3.946, "mean_bond_length_angstrom": 1.756, "formation_energy_ev_per_atom": -0.391, "pressure_gpa": 0.797, "bulk_modulus_gpa": 83.843, "shear_modulus_gpa": 51.66, "hse06_gap_between_levels_at_gamma_ev": 1.256, "failures": ["It gave no response to a field. Its ε∞ was very uneven or far too large, as a level in the gap can make it, and is left out."], "structure_from_the_learned_potential": {"cubic_cell_side_angstrom": 10.644, "positions_angstrom": {"B": [[6.15, 4.161, 2.871], [7.881, 3.257, 5.873], [5.55, 2.781, 7.749], [5.261, 3.045, 4.404], [6.658, 2.521, 3.42], [9.517, 9.64, 5.102], [7.639, 5.355, 3.72], [7.768, 5.029, 5.75], [3.86, 6.92, 5.496], [6.569, 10.276, 1.01], [4.708, 4.682, 3.797], [5.075, 10.472, 9.634], [2.209, 6.298, 6.623], [0.419, 6.293, 3.423], [10.639, 8.528, 0.955], [8.154, 2.504, 4.328], [4.375, 5.615, 10.132], [7.881, 3.687, 3.069], [4.743, 9.284, 5.611], [6.752, 6.257, 4.986], [6.666, 2.23, 5.142], [7.614, 10.436, 9.398], [4.766, 4.333, 5.482], [10.281, 7.354, 9.898], [2.559, 0.223, 9.9], [8.664, 4.126, 4.544], [10.235, 0.574, 3.394], [6.138, 10.163, 7.399], [5.046, 5.947, 4.951], [0.395, 7.609, 2.203], [1.193, 2.437, 3.927], [6.099, 3.489, 6.269], [1.994, 7.579, 1.429], [1.806, 7.16, 3.093], [8.064, 10.001, 3.068], [4.073, 10.45, 1.264], [5.933, 5.873, 3.46], [7.09, 9.489, 5.222], [0.732, 6.899, 0.499], [6.012, 5.3, 6.246], [2.018, 2.686, 6.283], [2.373, 8.672, 6.235], [1.246, 1.089, 7.889], [5.571, 9.715, 3.212], [8.596, 9.746, 7.258]], "H": [[4.084, 6.591, 0.118], [2.783, 6.154, 5.449], [6.145, 2.329, 10.585], [7.049, 8.02, 8.566], [2.436, 7.819, 3.836], [5.866, 5.775, 7.33], [8.472, 3.607, 2.039], [1.614, 3.513, 3.605], [5.844, 4.1, 1.718], [8.325, 6.145, 3.148], [8.53, 2.851, 6.784], [3.225, 2.158, 2.509], [2.605, 6.64, 2.14], [4.372, 2.26, 4.272], [6.389, 1.682, 2.635], [7.187, 7.329, 5.207], [8.901, 1.614, 4.33], [3.463, 9.996, 3.228], [5.398, 1.619, 7.544], [2.723, 8.441, 1.083], [3.722, 4.103, 6.018], [3.679, 4.655, 3.198], [0.23, 3.985, 1.58], [5.806, 6.68, 2.593], [6.45, 1.15, 5.542]], "N": [[9.747, 1.924, 0.384], [3.682, 8.289, 5.708], [2.819, 0.392, 0.678], [0.339, 1.737, 3.011], [8.26, 9.507, 4.406], [5.773, 9.367, 4.612], [7.707, 10.585, 0.181], [7.283, 9.746, 6.647], [0.033, 8.25, 8.796], [4.277, 10.044, 2.63], [6.763, 9.905, 2.396], [1.208, 0.38, 9.122], [8.841, 10.272, 8.593], [1.547, 1.903, 5.2], [4.859, 10.202, 6.727], [10.537, 10.522, 4.633], [9.179, 0.082, 2.526], [8.98, 6.761, 9.983], [3.705, 10.621, 9.062], [2.207, 10.1, 6.419], [1.48, 7.609, 6.544], [10.316, 9.739, 0.318], [5.239, 10.35, 0.415], [6.273, 10.383, 8.812], [9.713, 9.194, 6.481], [2.572, 1.906, 7.485]], "Si": [[6.333, 5.24, 10.009], [1.341, 5.367, 9.858], [10.512, 7.8, 7.141], [8.984, 3.159, 9.938], [10.288, 5.649, 1.777], [9.102, 5.86, 7.136], [8.497, 5.383, 0.362], [1.191, 4.523, 6.529], [10.474, 9.876, 9.257], [9.216, 0.339, 0.861], [10.321, 5.173, 4.838], [3.679, 3.236, 8.336], [2.623, 2.092, 1.158], [3.209, 5.609, 8.355], [0.371, 2.47, 1.432], [3.173, 3.979, 10.493], [7.685, 6.704, 8.797], [0.873, 0.469, 5.947], [3.447, 0.223, 7.366], [6.686, 3.037, 9.38], [10.411, 4.34, 8.429]]}}, "structure_relaxed_by_dft": {"cubic_cell_side_angstrom": 10.644, "positions_angstrom": {"B": [[6.141, 4.146, 2.845], [7.871, 3.264, 5.865], [5.578, 2.736, 7.784], [5.243, 2.998, 4.36], [6.672, 2.502, 3.401], [9.507, 9.634, 5.091], [7.598, 5.344, 3.689], [7.753, 5.047, 5.726], [3.903, 6.94, 5.444], [6.558, 10.277, 1.006], [4.695, 4.633, 3.768], [5.068, 10.453, 9.625], [2.089, 6.239, 6.724], [0.433, 6.352, 3.484], [10.601, 8.582, 0.988], [8.168, 2.508, 4.314], [4.448, 5.728, 10.229], [7.872, 3.685, 3.053], [4.743, 9.289, 5.605], [6.717, 6.24, 4.961], [6.675, 2.216, 5.131], [7.596, 10.451, 9.396], [4.757, 4.279, 5.46], [10.23, 7.414, 9.925], [2.549, 0.195, 9.872], [8.645, 4.147, 4.524], [10.263, 0.532, 3.371], [6.134, 10.148, 7.392], [5.02, 5.906, 4.911], [0.413, 7.623, 2.21], [1.255, 2.38, 3.888], [6.072, 3.44, 6.281], [2.003, 7.587, 1.434], [1.849, 7.159, 3.092], [8.054, 10.0, 3.065], [4.077, 10.459, 1.261], [5.904, 5.852, 3.43], [7.08, 9.46, 5.215], [0.698, 6.943, 0.53], [5.994, 5.263, 6.226], [2.036, 2.694, 6.263], [2.389, 8.643, 6.277], [1.226, 1.1, 7.877], [5.564, 9.719, 3.206], [8.577, 9.737, 7.261]], "H": [[4.135, 6.649, 0.287], [2.943, 6.057, 5.762], [6.169, 2.297, 10.633], [6.968, 7.989, 8.599], [2.546, 7.801, 3.794], [5.835, 5.73, 7.319], [8.471, 3.615, 2.02], [1.692, 3.448, 3.552], [5.857, 4.075, 1.685], [8.277, 6.153, 3.119], [8.533, 2.882, 6.789], [3.456, 2.393, 2.166], [2.579, 6.58, 2.11], [4.359, 2.198, 4.207], [6.414, 1.666, 2.602], [7.128, 7.324, 5.2], [8.969, 1.658, 4.293], [3.451, 10.056, 3.231], [5.383, 1.566, 7.637], [2.757, 8.426, 1.067], [3.7, 4.055, 5.989], [3.66, 4.608, 3.174], [0.246, 3.968, 1.646], [5.764, 6.672, 2.573], [6.484, 1.127, 5.534]], "N": [[9.747, 1.951, 0.388], [3.696, 8.274, 5.741], [2.812, 0.403, 0.652], [0.416, 1.666, 2.964], [8.254, 9.499, 4.401], [5.759, 9.361, 4.601], [7.691, 10.61, 0.176], [7.269, 9.705, 6.645], [0.017, 8.266, 8.808], [4.268, 10.082, 2.632], [6.756, 9.899, 2.389], [1.201, 0.383, 9.102], [8.821, 10.283, 8.587], [1.585, 1.881, 5.182], [4.861, 10.207, 6.713], [10.55, 10.492, 4.622], [9.168, 0.091, 2.529], [8.944, 6.819, 10.032], [3.696, 10.588, 9.05], [2.209, 10.072, 6.425], [1.483, 7.581, 6.6], [10.307, 9.782, 0.322], [5.228, 10.341, 0.405], [6.263, 10.37, 8.805], [9.711, 9.207, 6.481], [2.592, 1.908, 7.468]], "Si": [[6.357, 5.223, 10.083], [1.252, 5.484, 9.905], [10.489, 7.801, 7.162], [8.991, 3.205, 9.947], [10.264, 5.721, 1.842], [9.06, 5.895, 7.151], [8.511, 5.403, 0.399], [1.127, 4.474, 6.511], [10.45, 9.899, 9.253], [9.194, 0.369, 0.867], [10.32, 5.154, 4.807], [3.741, 3.217, 8.328], [2.602, 2.101, 0.989], [3.282, 5.649, 8.535], [0.379, 2.469, 1.426], [3.138, 4.19, 10.483], [7.664, 6.701, 8.819], [0.887, 0.454, 5.93], [3.456, 0.217, 7.36], [6.675, 3.033, 9.429], [10.391, 4.372, 8.438]]}}, "notes_on_the_results": {"known_limit": "A later test found that the cells of amorphous B₃₉N₂₂H₂₁Si₁₈ at 2.018 g/cm³ (a packing of 79) have partly unmixed. On average, N is 40% of the atoms in a cell's richer half and 4% in the other, where a random mix would give about 28% and 16%. The means over the cells may therefore depend on their size, and needn't be a uniform film's. "}, "run_times": ["melt and quenches on learned NEPs in LAMMPS, and an anneal on PET-MAD-S 1.6, 6 runs (115 to 119 atoms): 6,173 to 7,317 s each on 4 vCPUs (AMD EPYC).", "r²SCAN+rVV10 relaxation in VASP, 6 runs (115 to 119 atoms): 376 to 942 s each on 16 vCPUs (AMD EPYC, Intel Xeon).", "r²SCAN response to a field in VASP, with no result: 2,449 s on 16 vCPUs (AMD EPYC).", "r²SCAN+rVV10 elastic constants in VASP, 6 runs (115 to 119 atoms): 674 to 1,167 s each on 16 vCPUs (AMD EPYC, Intel Xeon).", "HSE06 levels in VASP, 4 runs (115 to 117 atoms): 80 to 113 s each on 16 vCPUs (AMD EPYC).", "r²SCAN optical spectrum in VASP, 4 runs (115 to 117 atoms): 232 to 474 s each on 16 vCPUs (AMD EPYC, Intel Xeon).", "r²SCAN response to a field in VASP, 3 runs (115 to 117 atoms): 1,289 to 1,446 s each on 16 vCPUs (AMD EPYC).", "r²SCAN+rVV10 force constants in VASP, 3 runs (115 to 117 atoms): 502 to 708 s each on 16 vCPUs (AMD EPYC, Intel Xeon)."]}